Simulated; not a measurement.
{"formula": "La3Co2O9", "space_group": "Cc", "property": "altermagnetism and spin splitting", "method": {"name": "r²SCAN+U (U = 2.3 eV on Co)", "program": "dft", "known_error": "Its classing of a given order agreed with a second analysis for all 137 antiferromagnets in our tests, so it is as sure as the calculated order and structure."}, "notes": ["The remaining notes are on the crystal's structure and ground state.", "In our tests on oxides, the gap in r²SCAN with a U missed measured ones by 0.5 eV on average, and was about as often too wide as too narrow.", "r²SCAN+U can choose the wrong magnetic order, or give one to a crystal that really has none.", "With a U, an order of the d orbitals can distort a crystal far more than it really does."], "caution": "Some of these results are doubtful; see the notes after them.", "values": {"is_altermagnet": false, "largest_spin_moment_within_a_sphere_μB": 1.35, "best_other_order_less_best_altermagnet_meV_per_magnetic_atom": -0.8}, "structure": {"cell": {"a": 10.362, "b": 9.241, "c": 6.837, "beta": 98.22}, "sites": [["La", "4a", 0, 0.076, 0], ["La", "4a", 0.1566, 0.4135, 0.8117], ["La", "4a", 0.3346, 0.0865, 0.6613], ["Co", "4a", 0.2332, 0.2516, 0.2544], ["Co", "4a", 0.4219, 0.2517, 0.0612], ["O", "4a", 0.0727, 0.164, 0.6724], ["O", "4a", 0.0833, 0.3304, 0.1374], ["O", "4a", 0.1695, 0.0786, 0.3167], ["O", "4a", 0.2481, 0.3336, 0.4814], ["O", "4a", 0.2512, 0.1711, 0.0005], ["O", "4a", 0.3246, 0.4099, 0.1531], ["O", "4a", 0.3993, 0.3367, 0.8201], ["O", "4a", 0.4049, 0.1716, 0.3165], ["O", "4a", 0.488, 0.0776, 0.9944]], "relaxed_in": "r²SCAN+U (U = 2.3 eV on Co)", "starting_structure": "a calculated one from the Alexandria database"}, "ground_state": {"method": "r²SCAN+U", "program": "dft", "energy_above_hull_meV_per_atom": 96, "magnetic_order": "antiferromagnetic"}, "notes_on_the_results": {"notes": ["In the calculated order, spins are parallel out to 2.51 Å, and opposed in all of the Co1–Co2 pairs at 4.09 Å and in none at 5.30 Å. An element's sites are numbered as they come in the structure. The real crystal's pattern can be another.", "It isn't an altermagnet, since a translation takes one spin's atoms to the other's, which makes the two spins' bands the same at every k-point. Of the orders that were searched, the best altermagnet lies within 1 meV per Co of it, which is too close to rank. That compares the best order of each sort on the structure and k-points of the search's rougher runs, and so leaves out what each gains by relaxing.", "The remaining notes are on the crystal's structure and ground state.", "The crystal's relaxation began in space group R-3c with 28 atoms in the primitive cell, and didn't keep that symmetry."]}}